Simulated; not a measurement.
{"formula": "Mg2Zn2In3", "space_group": "Cmmm", "property": "Bader charges", "method": {"name": "r²SCAN, with Bader's analysis of the density", "program": "our DFT code", "known_error": "In our tests on over 100 crystals, our DFT code's and VASP's mean charges of an element differed by 0.01 e in the median, and by about 0.3 e at most, in perchlorates, where our DFT code's match a calculation with all the electrons."}, "notes": ["A Bader charge is not an oxidation state: in a salt it's usually smaller, and in an alloy it also counts how the atoms share the space.", "Our own script averages the atoms' charges, and gives any maximum of the density on a bond between two like atoms of a non-metal or metalloid to those atoms.", "Electrons between the atoms, as in an electride, count as an atom's unless the density has a maximum there."], "structure": {"cell": {"a": 4.359, "b": 19.15, "c": 3.561}, "sites": [["Mg", "4i", 0, 0.1674, 0], ["Zn", "4j", 0, 0.2817, 0.5], ["In", "2a", 0, 0, 0], ["In", "4j", 0, 0.4211, 0.5]], "relaxed_in": "r²SCAN", "starting_structure": "a calculated one from the Alexandria database"}, "values": {"mean_charges_e": {"Mg": 1.52, "Zn": -0.96, "In": -0.37}, "mean_basin_volumes_Å3": {"Mg": 7.5, "Zn": 24.6, "In": 28.2}}, "ground_state": {"method": "r²SCAN", "program": "our DFT code", "energy_above_hull_meV_per_atom": 63, "magnetic_order": "none"}, "run_times": {"this_property": ["Our DFT code, r²SCAN single point with Bader charges (7 atoms, 624 k-points): 23 s on 4 vCPUs (AMD EPYC)."]}}